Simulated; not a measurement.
{"formula": "K3UV2Se6", "space_group": "C2/m", "property": "Bader charges", "method": {"name": "r²SCAN+rVV10, with Bader's analysis of the density", "program": "our DFT code", "known_error": "In our tests on over 100 crystals, our DFT code's and VASP's mean charges of an element differed by 0.01 e in the median, and by about 0.3 e at most, in perchlorates, where our DFT code's match a calculation with all the electrons."}, "notes": ["A Bader charge is not an oxidation state: in a salt it's usually smaller, and in an alloy it also counts how the atoms share the space.", "Our own script averages the atoms' charges, and gives any maximum of the density on a bond between two like atoms of a non-metal or metalloid to those atoms.", "The values leave out spin–orbit coupling.", "The remaining notes are on the crystal's structure and ground state.", "A partly filled 5f shell has several states in r²SCAN, and a calculation can end in one that is up to 0.1 eV per atom above the lowest, with another gap and another ranking of the magnetic orders.", "The ground state's moments on uranium are the spins alone, without the orbital moments that spin–orbit coupling brings. The real moments on uranium, and their order, may be quite different, or they may vanish.", "r²SCAN puts the filled 5f levels of uranium too high and the empty ones too low, so the real gap may be much wider than r²SCAN's.", "r²SCAN+rVV10 can choose the wrong magnetic order, or give one to a crystal that really has none."], "caution": "The crystal's structure or ground state is in some doubt; see the notes after the results.", "structure": {"cell": {"a": 6.821, "b": 11.811, "c": 7.878, "beta": 106.83}, "sites": [["K", "2a", 0, 0, 0], ["K", "4g", 0, 0.3367, 0], ["U", "2d", 0, 0.5, 0.5], ["V", "4h", 0, 0.1669, 0.5], ["Se", "4i", 0.2144, 0, 0.6944], ["Se", "8j", 0.2404, 0.3249, 0.6956]], "relaxed_in": "r²SCAN+rVV10", "starting_structure": "a calculated one from the Alexandria database"}, "values": {"mean_charges_e": {"K": 0.78, "U": 1.97, "V": 1.3, "Se": -1.15}, "mean_basin_volumes_Å3": {"K": 20.8, "U": 20.4, "V": 12.0, "Se": 32.8}}, "ground_state": {"method": "r²SCAN+rVV10", "program": "our DFT code", "energy_above_hull_meV_per_atom": 0, "magnetic_order": "ferromagnetic", "kind_of_order_is_decided_in_this_method": false}, "notes_on_the_results": {"notes": ["The remaining notes are on the crystal's structure and ground state.", "The magnetic order is undecided, since an order that lay near or below parallel spins in rougher runs has no final run on this structure."]}, "run_times": {"this_property": ["Our DFT code, r²SCAN+rVV10 single point with Bader charges (24 atoms, 96 k-points, spin-polarised): 22 min on 32 vCPUs (Intel Xeon)."]}}